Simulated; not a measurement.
{"formula": "CaPd(CO3)2", "space_group": "R-3", "property": "magnetic ground state among collinear orders", "method": {"name": "r²SCAN", "program": "dft", "known_error": "On insulators without a U in our tests, it told rightly whether a magnet has a net moment or is an antiferromagnet in 124 of 135, missed measured ordered moments by 0.4 μB on average, and gave an order to 9 of 22 that really have none. Its competing phases and elements may have used any of our builds. Put on one zero, their energies agreed within 0.13 meV per atom in nine of ten, but about one magnetic run in fifty ended in another state."}, "notes": ["The moments are spins alone, and a site's is that within a sphere whose radius is about 0.4 of its atom's shortest bond."], "caution": "Some of these results are doubtful; see the notes after them.", "values": {"magnetic_order": "antiferromagnetic", "kind_of_order_is_decided_in_this_method": false, "net_moment_μB_per_formula_unit": 0.0, "site_moments_μB": {"Pd": [1.36, -1.36], "O": [0.06, -0.06]}, "list_of_orders": [{"order": "the ground state's order (spins opposed in none of the Pd–Pd pairs at 4.93 Å and all at 6.13 Å)", "energy_meV_per_magnetic_atom": -0.3}, {"order": "spins opposed in none of the Pd–Pd pairs at 4.93 Å and half at 6.13 Å", "energy_meV_per_magnetic_atom": -0.1}, {"order": "parallel spins", "energy_meV_per_magnetic_atom": 0}, {"order": "spins opposed in 1/3 of the Pd–Pd pairs at 4.93 Å and 5/6 at 6.13 Å", "energy_meV_per_magnetic_atom": 3.5}]}, "structure": {"cell": {"a": 4.931, "c": 16.272}, "sites": [["Ca", "3a", 0, 0, 0], ["Pd", "3b", 0, 0, 0.5], ["C", "6c", 0, 0, 0.245], ["O", "18f", 0.0064, 0.2638, 0.2461]], "relaxed_in": "r²SCAN", "starting_structure": "a calculated one from the Alexandria database"}, "ground_state": {"method": "r²SCAN", "program": "dft", "energy_above_hull_meV_per_atom": 45}, "notes_on_the_results": {"notes": ["By their coarse meshes of k-points, the list's energies can be several meV off.", "The magnetic order is undecided, since the lowest states are too close to rank with confidence. One of them has a net moment of 2.0 μB per formula unit, and the values are for another. Spins are parallel out to 4.93 Å, and opposed in all of the Pd–Pd pairs at 6.13 Å and in all at 7.86 Å. The spins form alternating (001) layers, 5.4 Å apart.", "This is the lowest state found from seven collinear starts. The list's distances and energies, per Pd, are from rougher runs with fewer k-points, on the structure relaxed from parallel spins. With the full k-points, and relaxed only where that promised a gain, this state lies 0.3 meV per Pd below parallel spins. Relaxing this order promised next to no gain, so its structure is the one to which the parallel start relaxed. The gap depends on the order: in r²SCAN and on the same k-points, another state, with a net moment of 2.0 μB per formula unit, has a gap that is 0.11 eV narrower. The list leaves out further states, from +7.3 up.", "Without a U, the gap in r²SCAN of a compound with moments on an open d shell can be several times too narrow."]}}